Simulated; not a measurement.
{"formula": "SrPd4BiAs2", "space_group": "P4/mmm", "property": "relaxed structure and formation energy", "method": {"name": "r²SCAN", "program": "dft", "known_error": "On compounds other than oxides and halides in our tests, it missed measured formation enthalpies by 0.06 eV per atom and volumes by 1.6% on average. Its competing phases and elements may have used any of our builds. Put on one zero, their energies agreed within 0.13 meV per atom in nine of ten, but about one magnetic run in fifty ended in another state."}, "notes": ["A learned potential took the relaxation's first steps, and DFT finished it. No distortion of lower symmetry was looked for, except any that an order of spins or orbitals brings, so the crystal may be unstable against one.", "The values with spin–orbit coupling rest on a further run, with no atom moved. All the others leave it out. In our tests on four compounds of Pb, formation energies lay 0.12 eV per atom below measured enthalpies on average without the coupling, and 0.03 below with it.", "The hull is built from a list of measured and predicted phases of these elements, in the same method. Most of those were relaxed by a learned potential and then loosely by DFT, which in a few left the potential's cell as it was.", "In our tests the cohesive energies of 22 transition metals missed by 0.4 eV per atom on average, and a compound carries its elements' errors in proportion.", "Without spin–orbit coupling, which lowers free atoms of Tl, Pb, Bi and Po, the cohesive energy is too high.", "The states at the Fermi level are averaged over about 0.1 eV.", "Our list of phases has no other structure of this formula, so none was compared."], "values": {"formation_energy_eV_per_atom": -0.573, "energy_above_hull_meV_per_atom": 90, "cohesive_energy_eV_per_atom": 3.85, "band_gap_eV": 0.0, "states_at_fermi_level_per_eV_per_atom": 0.43, "unenhanced_sommerfeld_coefficient_mJ_per_K2_per_mol_of_atoms": 1.01, "density_g_per_cm3": 8.85, "volume_Å3_per_atom": 20.45, "magnetic_order": "none", "formation_energy_with_spin_orbit_eV_per_atom": -0.549, "band_gap_with_spin_orbit_eV": 0.0, "states_at_fermi_level_with_spin_orbit_per_eV_per_atom": 0.44, "dimensions_of_bonding": 3, "is_polar": false, "nearest_neighbours_Å": {"Pd–As": 2.52, "Pd–Bi": 2.78, "Sr–Pd": 3.31}, "neighbours": {"Sr": "8 Pd at 3.31 Å and 8 As at 3.41 Å", "Pd": "2 As at 2.52 Å (125° apart), 2 Bi at 2.78 Å, 5 Pd (4 at 3.16 and 1 at 3.30 Å) and 2 Sr at 3.31 Å", "Bi": "8 Pd at 2.78 Å [cube]", "As": "4 Pd at 2.52 Å, 1 As at 2.56 Å and 4 Sr at 3.41 Å"}, "lowest_mixture_of_other_formulas": [{"formula": "SrPd3As2", "space_group": "C2/m", "share_of_atoms": 0.75, "formation_energy_eV_per_atom": -0.784, "structure_is_from": "Alexandria"}, {"formula": "PdBi", "space_group": "P6_3/mmc", "share_of_atoms": 0.25, "formation_energy_eV_per_atom": -0.298, "structure_is_from": "the Materials Project"}], "energy_above_that_mixture_meV_per_atom": 90}, "structure": {"cell": {"a": 4.474, "c": 8.172}, "sites": [["Sr", "1a", 0, 0, 0], ["Pd", "4i", 0, 0.5, 0.298], ["Bi", "1b", 0, 0, 0.5], ["As", "2h", 0.5, 0.5, 0.1563]], "relaxed_in": "r²SCAN", "before_relaxation": {"source": "a calculated one from the Alexandria database", "space_group": "P4/mmm", "cell": {"a": 4.519, "c": 8.226}, "sites": [["Sr", "1a", 0, 0, 0], ["Pd", "4i", 0, 0.5, 0.2974], ["Bi", "1b", 0, 0, 0.5], ["As", "2h", 0.5, 0.5, 0.1574]]}}, "notes_on_the_results": {"notes": ["Through its 8 As, Sr shares faces with 4 Sr, and edges with 4 Sr. That count leaves out Pd and Bi.", "The formation energy is relative to fcc Sr (ferromagnetic in r²SCAN, unlike the real metal; the moments lower that metal by about 8 meV per Sr atom), fcc Pd (ferromagnetic in r²SCAN, unlike the real metal; the moments lower that metal by about 10 meV per Pd atom), rhombohedral Bi and black As (not its usual form).", "No lower state came from starting with parallel spins."]}, "run_times": {"relaxation_and_ground_state": ["The learned potential PET-MAD, first guess at the structure, which DFT may not use (8 atoms): 10 s on 4 vCPUs (AMD EPYC).", "r²SCAN single point, 5 runs (8 atoms): from 10 s (75 k-points, spin-polarised) to 17 s (512 k-points) on 4 vCPUs (Intel Xeon), summing to 69 s.", "r²SCAN relaxation (8 atoms, 216 k-points, 6 steps): 45 s on 4 vCPUs (Intel Xeon).", "r²SCAN single point with band energies (8 atoms, 294 k-points, bands at 148 k-points): 8 s on 16 vCPUs (AMD EPYC).", "r²SCAN single point with density of states (8 atoms, 128 k-points, 1,024-point k-mesh for the density of states): 16 s on 4 vCPUs (Intel Xeon).", "r²SCAN+SOC single point with density of states (8 atoms, 128 k-points, 1,024-point k-mesh for the density of states): 18 s on 16 vCPUs (AMD EPYC).", "Together these used 16 vCPU-minutes."]}}